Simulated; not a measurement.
{"formula": "CaMg3Pt", "space_group": "P2_1/m", "property": "orbital make-up of the electronic states", "method": {"name": "r²SCAN, with Löwdin's projections of the states", "program": "our DFT code", "known_error": "In our tests on 61 crystals, our DFT code and VASP agreed within 0.05 eV on a centre and 1 point on a share nine times in ten, but another choice of orbitals often changes a share by 10 to 60% of itself, and typically moves a centre by 0.1 eV, or by 0.3 for an early metal's d and 0.7 for a metal's p."}, "notes": ["Our DFT code projects the states on free atoms' orbitals, made orthogonal by Löwdin's method, and our own script averages over energy, so counts and shares are approximate.", "A shell's centre is the mean energy of the middle 80% of its filled states, over all its element's atoms, and its marks are the means around their 10% and 90% points. Its count includes its share of the bonds, so a formally empty shell has one too.", "Energies are from the Fermi level, and states are counted down to −12 eV. A shell may have gaps between its marks, so its centre is a mean and needn't be a level. Weight in a distant band can pull a mark far out, and the centre too.", "Densities of states are of both spins, and are converged to about 5%, except beside narrow peaks and in dips. Those at the Fermi level are averaged over about 0.1 eV, so beside a steep edge they take in its tail.", "The empty d shell of Ca is projected on for the shares, and not for the counts.", "The d shell of Ca is wide enough to take in part of the neighbours' states, so its weight at the Fermi level can be too high.", "These states are calculated without spin–orbit coupling, which would split Pt 5d."], "caution": "Some of these results are doubtful; see the notes after them.", "values": {"filled_shells": {"Pt 5d": {"electrons_per_atom": 9.5, "centre_eV": -3.22, "lower_mark_eV": -4.0, "upper_mark_eV": -2.2}}, "states_at_the_fermi_level_per_eV_per_atom": 0.44, "mean_states_per_eV_per_atom_in_ranges_from_the_fermi_level": {"−1.5 to 0 eV": 0.38, "−0.3 to 0 eV": 0.44, "0 to 0.3 eV": 0.48, "0 to 1.5 eV": 0.45}, "shares_at_the_fermi_level_percent": {"Ca 3d": 20, "Pt 5d": 6, "the rest": 74}, "states_at_the_fermi_level_per_eV_per_atom_of_its_element": {"Ca 3d": 0.44, "Pt 5d": 0.14}}, "structure": {"cell": {"a": 5.637, "b": 5.966, "c": 7.27, "beta": 109.82}, "sites": [["Ca", "2e", 0.0938, 0.25, 0.3938], ["Mg", "2e", 0.0333, 0.25, 0.8825], ["Mg", "4f", 0.489, 0.5005, 0.21], ["Pt", "2e", 0.6643, 0.25, 0.5377]], "relaxed_in": "r²SCAN", "starting_structure": "a calculated one from the Alexandria database"}, "ground_state": {"method": "r²SCAN", "program": "our DFT code", "energy_above_hull_meV_per_atom": 70, "magnetic_order": "none"}, "notes_on_the_results": {"notes": ["Within 1.5 eV of the Fermi level the density of states, per eV and atom and averaged over about 0.1 eV, is highest (0.56) at +0.50 eV. Within 1.5 eV of the Fermi level it is lowest (0.33) at the lower end of that range.", "The rest of the states lies in shells that aren't named, such as most elements' outer s, or in no orbital, as between the atoms. At the Fermi level it is so large that the named shells are a poor description. Most metals' empty p shells aren't projected on, so their neighbours' counts and shares take in part of that weight."]}, "run_times": {"this_property": ["Our DFT code, r²SCAN single point with density of states, 2 runs (10 atoms, 210 k-points, 1,430-point k-mesh for the density of states): 28 to 33 s each on 16 vCPUs (AMD EPYC).", "Of these, the runs added for the analysis of the shells (methods run: r²SCAN) used 8.8 vCPU-minutes.", "Of these, the runs added for the analysis of the Fermi level (methods run: r²SCAN) used 7.5 vCPU-minutes.", "A calculation may also rest on runs that weren't added for it."]}}